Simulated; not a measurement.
{"subject": "Segregation of As in place of Si to the (112)[1-10] symmetric tilt boundary of MoSi2 (C11b)", "series": ["Guests in place of Si at the (112)[1-10] symmetric tilt boundary of MoSi2 (C11b), in which the guest changes", "As in place of Si at the grain boundaries of MoSi2 (C11b), in which the boundary changes"], "method": "Plane-wave PAW r²SCAN, at a cutoff of 450 eV, with no spin–orbit coupling, zero-point energy or entropy. The periodic cell has 168 sites and one guest for every 0.82 nm² of the boundary, 9.1 Å from its images. Its size is fixed, and its second boundary, whose atoms are held, is 14.1 Å away. The learned potential PET-MAD proposed forms at the boundary from 36 starts. r²SCAN relaxed 5 of those forms, mostly the likeliest to be lowest. The perfect crystal, in a cell of 81 sites, was searched likewise. Throughout, the perfect crystal included, the guest replaces one Si atom. It may prefer another sort of site, which isn't compared here. A guest beside a vacancy wasn't tried, and a large one may lie lower there. Relaxations ran to 0.015 eV/Å, looser than the program's default, on 5 k-points with a Gaussian smearing of 0.25 eV. Each energy is a single point on 24 k-points, at a smearing of 0.15 eV, with a search for lower electronic states, extrapolated to no smearing. In those the program solves a few k-points and interpolates to the rest, which isn't its default, and the search's trials take a coarser mesh. The other cells' meshes are about as dense. The other methods are such single points on r²SCAN's lowest structures, scaled to their own volume of MoSi2: PBEsol (300 eV, lengths × 0.9978) and RPBE (300 eV, lengths × 1.0101). Neighbours are an element's atoms up to 1.25 times as far as its nearest. A segregation energy is a form's energy less that of the guest's lowest form in the perfect crystal, so a negative one means that the boundary binds it. Whether the guest would dissolve or precipitate isn't tested.", "known_errors": "In our tests on 6 cases in conducting compounds, twice the area moved the lowest segregation energy by 0.03 eV on average (3% of the mean size, and at most 0.05 eV), and the change in the work of separation by 0.02 eV on average (2% of the mean size, and at most 0.03 eV). Harder searches on other potentials found a form over 0.05 eV lower, in the bulk or at the boundary, in 1 of 20 random cases, and on the faces in 1 of 20. The wider cells were of NiAl, RuAl and TiN, the searches were in those, ZrN and TaN, and neither had a silicide or an antisite. In MoSi2 and WSi2 a defect's energy can converge slowly with the cell's size. So a weak binding's sign may differ at a lower coverage. For Si sites at this twin the two cells' errors mostly cancel, so the perfect crystal's usual cell is kept. ", "lab_check": "Too few measurements could be compared to pass or fail our segregation energies in conducting compounds. Against the only one, a loosely measured free energy in NiAl, r²SCAN bound the guest too strongly, by 438% of the measured size.", "clean_boundary": {"method": "r²SCAN", "crystal": "C11b", "disorientation_deg": 60.05, "energy_J_m2": 1.623, "excess_volume_A": 0.39, "work_of_separation_J_m2": 3.45, "roomiest_hole_radius_A": 2.3, "roomiest_hole_radius_in_the_bulk_A": 1.73, "repeat_in_coincidence_cells": 1, "found_by": "A search of 1,605 trials on interatomic potentials, ranked by the learned PET-MAD, varied the grains' slide, the boundary's number of atoms and its repeat, at the crystal's composition. r²SCAN relaxed the lowest candidates, and this is the lowest of those that ended soundly, or the simplest that ties with it."}, "in_the_perfect_crystal": [{"form": "in place of Si", "r²SCAN": {"site_without_the_guest": {"neighbours": "9 Si at a mean 2.88 Å and 5 Mo at a mean 2.60 Å", "Voronoi_volume_A3": 13.4}, "guest_to_neighbours_A": {"Mo": [2.6, 2.6, 2.6, 2.6, 2.63], "Si": [2.64, 2.69, 2.69, 2.69, 2.69, 3.22, 3.22, 3.22, 3.22]}, "guest_Voronoi_volume_A3": 13.8, "largest_move_of_the_host_A": 0.06, "guest_Bader_charge_e": -0.54}}], "at_the_boundary": [{"form": "in place of Si, on the plane", "such_places_per_nm2": 9.78, "r²SCAN": {"site_without_the_guest": {"neighbours": "4 Si at a mean 2.48 Å and 4 Mo at a mean 2.62 Å", "Voronoi_volume_A3": 13.9}, "guest_off_that_site_A": 1.45, "guest_to_neighbours_A": {"Si": [2.37], "Mo": [2.45, 2.45, 2.55, 2.55]}, "guest_Voronoi_volume_A3": 16.9, "largest_move_of_the_host_A": 1.85, "guest_Bader_charge_e": -0.69, "segregation_energy_eV": -0.67}}, {"form": "in place of Si, 1.3 Å from the plane (the roomiest site)", "such_places_per_nm2": 9.78, "r²SCAN": {"site_without_the_guest": {"neighbours": "5 Si at a mean 2.65 Å and 5 Mo at a mean 2.66 Å", "Voronoi_volume_A3": 14.5}, "guest_to_neighbours_A": {"Mo": [2.61, 2.64, 2.64, 2.66, 2.75], "Si": [2.66, 2.7, 2.7, 2.77, 2.8]}, "guest_Voronoi_volume_A3": 15.2, "largest_move_of_the_host_A": 0.1, "guest_Bader_charge_e": -0.6, "segregation_energy_eV": -0.37}}, {"form": "in place of Si, 2.8 Å from the plane", "such_places_per_nm2": 9.78, "r²SCAN": {"site_without_the_guest": {"neighbours": "9 Si at a mean 2.86 Å and 5 Mo at a mean 2.64 Å", "Voronoi_volume_A3": 13.7}, "guest_to_neighbours_A": {"Mo": [2.58, 2.58, 2.62, 2.64, 2.75], "Si": [2.66, 2.71, 2.71, 2.72, 2.8, 3.02, 3.02, 3.24, 3.24]}, "guest_Voronoi_volume_A3": 14.1, "largest_move_of_the_host_A": 0.08, "guest_Bader_charge_e": -0.53, "segregation_energy_eV": -0.19}}, {"form": "in place of Si, 3.6 Å from the plane (the tightest site)", "such_places_per_nm2": 9.78, "r²SCAN": {"site_without_the_guest": {"neighbours": "5 Si at a mean 2.57 Å and 5 Mo at a mean 2.60 Å", "Voronoi_volume_A3": 13.0}, "guest_to_neighbours_A": {"Si": [2.48, 2.61, 2.62, 2.7, 2.7], "Mo": [2.55, 2.58, 2.58, 2.63, 2.63]}, "guest_Voronoi_volume_A3": 13.4, "largest_move_of_the_host_A": 0.07, "guest_Bader_charge_e": -0.56, "segregation_energy_eV": 0.08}}], "lowest_form": {"segregation_energy_eV": {"r²SCAN": -0.67, "PBEsol": -0.66, "RPBE": -0.64}, "agreement": "The methods agree on the sign. In r²SCAN, PBEsol and RPBE the boundary binds the guest. They span 0.03 eV, or 4% of the largest."}, "cohesion": {"method": "The cell is parted at the weakest cut that was found for the clean boundary (others may be as weak) by 13 Å of vacuum, with a dipole correction, and relaxed. The change in the work of separation is the guest's energy on the faces less that in its lowest form at the boundary (Rice and Wang's measure), so a positive one strengthens it and a negative one embrittles it. This is ideal brittle parting, with no plasticity, and it matters only as far as the guest gathers there. r²SCAN relaxed 2 of the potential's forms on the faces.", "lab_check": "Too few measurements could be compared to pass or fail our changes to cohesion in conducting compounds. r²SCAN had the right sign for 0 of 2 guests that mechanical tests find to strengthen NiAl's boundaries, or for 2 of 2 with the guest left where the cut finds it. No other compound was checked.", "with_the_guest_in_its_lowest_form_on_or_just_under_either_face": {"form": "in place of Si, 0.2 Å beyond the outermost plane of a face that ends in Si", "r²SCAN": {"site_without_the_guest": {"neighbours": "1 Si at a mean 2.34 Å and 3 Mo at a mean 2.57 Å"}, "guest_to_neighbours_A": {"Si": [2.38], "Mo": [2.53, 2.53, 2.9]}, "largest_move_of_the_host_A": 0.04, "guest_Bader_charge_e": -0.63, "change_in_work_function_eV": -0.09, "segregation_energy_eV": -1.91}, "change_in_work_of_separation_eV_per_guest": {"r²SCAN": -1.24, "PBEsol": -1.06, "RPBE": -1.15}, "at_this_coverage": {"r²SCAN": {"J_m2": -0.24, "percent_of_the_clean_work": -7.0}}, "agreement": "The methods agree on the sign. In r²SCAN, PBEsol and RPBE it lowers the work of separation of the boundary. They span 0.18 eV, or 15% of the largest."}, "with_the_guest_left_where_that_cut_finds_it": "the same form"}, "structure": {"about": "The lowest form at the boundary, relaxed in r²SCAN, in Å, from the guest outwards. The boundary is normal to z.", "cell": [[9.056, 0.0, 0.0], [4.528, 9.035, 0.0], [0.0, 0.0, 28.2]], "atoms": "As 0.00 0.00 0.00; Si 0.00 2.37 0.00; Mo 2.45 -0.18 0.00; Mo -2.45 -0.18 0.00; Mo 0.00 -1.31 -2.18; Mo 0.00 -1.31 2.18; Si -2.29 2.14 -1.40; Si -2.29 2.14 1.40; Si 2.29 2.14 -1.40; Si 2.29 2.14 1.40; Si 0.00 0.99 -3.39; Si 0.00 0.99 3.40; Si -2.25 -0.15 -2.73; Si -2.25 -0.15 2.73; Si 2.25 -0.15 -2.73; Si 2.25 -0.15 2.73; Si -2.30 -2.36 -1.36; Si -2.30 -2.36 1.36; Si 2.30 -2.36 -1.36; Si 2.30 -2.36 1.36; Si 0.00 -3.61 -1.13; Si 0.00 -3.61 1.13; Mo 0.00 3.29 -2.20; Mo 0.00 3.29 2.20; Si 4.53 0.91 1.15; Si 4.53 0.91 -1.15; Si 0.00 -1.27 -4.74; Si 0.00 -1.27 4.74; Mo -2.23 4.38 0.00; Mo 2.23 4.38 0.00; Si 0.00 -3.53 -3.54; Si 0.00 -3.53 3.54; Mo -2.26 2.11 -4.07; Mo -2.26 2.11 4.07; Mo 2.26 2.11 -4.07; Mo 2.26 2.11 4.07; Mo -4.53 -1.29 2.21; Mo -4.53 -1.29 -2.21; Mo -2.26 -2.41 -4.08; Mo -2.26 -2.41 4.08; Mo 2.26 -2.41 -4.08; Mo 2.26 -2.41 4.08; Si -2.27 4.37 -2.76; Si 2.27 4.37 -2.76; Si -2.27 4.37 2.76; Si 2.27 4.37 2.76; Si 0.00 3.20 -4.77; Si 0.00 3.20 4.77; Si 4.53 0.96 -3.57; Si 4.53 0.96 3.57; Si -2.26 -0.14 -5.40; Si 2.26 -0.14 -5.40; Si -2.26 -0.14 5.40; Si 2.26 -0.14 5.40; Si -4.53 -3.58 1.13; Si -4.53 -3.58 -1.13; Mo 4.53 3.23 2.20; Mo 4.53 3.23 -2.20; Mo 0.00 0.97 -6.06; Mo 0.00 0.97 6.06; Si -4.53 -1.29 -4.75; Si -4.53 -1.29 4.75; Si -4.53 -3.54 -3.56; Si -4.53 -3.54 3.56; Mo 0.00 -3.54 -6.08; Mo 0.00 -3.54 6.08; Si 4.53 3.23 -4.74; Si 4.53 3.23 4.74; Si -2.27 4.38 -5.41; Si 2.27 4.38 -5.41; Si -2.27 4.38 5.41; Si 2.27 4.38 5.41; Si -2.26 2.09 -6.70; Si 2.26 2.09 -6.70; Si -2.26 2.09 6.70; Si 2.26 2.09 6.70; Si -2.26 -2.42 -6.70; Si 2.26 -2.42 -6.70; Si -2.26 -2.42 6.70; Si 2.26 -2.42 6.70; Si 0.00 -1.27 -7.39; Si 0.00 -1.27 7.39; Mo 4.53 0.97 -6.08; Mo 4.53 0.97 6.08; Si 0.00 3.24 -7.40; Si 0.00 3.24 7.40; Mo -2.26 -0.15 -8.00; Mo 2.26 -0.15 -8.00; Mo -2.26 -0.15 8.00; Mo 2.26 -0.15 8.00; Mo -4.53 -3.54 -6.08; Mo -4.53 -3.54 6.08; Si 0.00 0.96 -8.67; Si 0.00 0.96 8.67; Si -4.53 -1.27 -7.40; Si -4.53 -1.27 7.40; Si 4.53 3.24 -7.39; Si 4.53 3.24 7.39; Si 0.00 -3.56 -8.68; Si 0.00 -3.56 8.68; Mo -2.26 4.36 -8.01; Mo 2.26 4.36 -8.01; Mo -2.26 4.36 8.01; Mo 2.26 4.36 8.01; Si 4.53 0.96 -8.69; Si 4.53 0.96 8.69; Si -2.26 2.11 -9.35; Si 2.26 2.11 -9.35; Si -2.26 2.11 9.35; Si 2.26 2.11 9.35; Si -2.26 -2.41 -9.35; Si 2.26 -2.41 -9.35; Si -2.26 -2.41 9.35; Si 2.26 -2.41 9.35; Mo 0.00 -1.29 -10.00; Mo 0.00 -1.29 10.00; Si -4.53 -3.56 -8.69; Si -4.53 -3.56 8.69; Mo 0.00 3.23 -10.00; Mo 0.00 3.23 10.00; Si -2.26 -0.15 -10.54; Si 2.26 -0.15 -10.54; Si -2.26 -0.15 10.54; Si 2.26 -0.15 10.54; Mo -4.53 -1.29 -10.01; Mo -4.53 -1.29 10.01; Si 0.00 0.97 -11.35; Si 0.00 0.97 11.35; Mo 4.53 3.23 -10.01; Mo 4.53 3.23 10.01; Si -2.26 4.36 -10.54; Si 2.26 4.36 -10.54; Si -2.26 4.36 10.54; Si 2.26 4.36 10.54; Si 0.00 -3.55 -11.35; Si 0.00 -3.55 11.35; Si 4.53 0.97 -11.35; Si 4.53 0.97 11.35; Mo -2.26 2.10 -11.90; Mo 2.26 2.10 -11.90; Mo -2.26 2.10 11.90; Mo 2.26 2.10 11.90; Mo -2.26 -2.42 -11.90; Mo 2.26 -2.42 -11.90; Mo -2.26 -2.42 11.90; Mo 2.26 -2.42 11.90; Si -4.53 -3.55 -11.35; Si -4.53 -3.55 11.35; Si 0.00 -1.38 -12.76; Si 0.00 -1.38 12.76; Si 0.00 3.14 -12.76; Si 0.00 3.14 12.76; Si -2.26 -0.10 -12.97; Si 2.26 -0.10 -12.97; Si -2.26 -0.10 12.97; Si 2.26 -0.10 12.97; Si -4.53 -1.38 -12.76; Si -4.53 -1.38 12.76; Si -2.26 4.42 -12.97; Si 2.26 4.42 -12.97; Si -2.26 4.42 12.97; Si 2.26 4.42 12.97; Si 4.53 3.14 -12.76; Si 4.53 3.14 12.76; Mo 0.00 0.92 -14.10; Mo 0.00 -3.60 -14.10; Mo 4.53 0.92 -14.10; Mo -4.53 -3.60 -14.10"}, "run_times": ["relaxations with the learned potential PET-MAD, which propose the guest's sites, 3 runs (81 to 168 atoms): 38 to 340 s each on 16 vCPUs (AMD EPYC).", "r²SCAN relaxation, 13 runs (81 to 168 atoms): 65 to 844 s each on 8 vCPUs (AMD EPYC, Intel Xeon).", "r²SCAN single point, with a search for lower electronic states, in the DFT code, 2 runs (81 atoms): 302 to 380 s each on 8 vCPUs (AMD EPYC).", "PBEsol stresses of the perfect crystal, for its lattice, in the DFT code (3 atoms): 20 s on 16 vCPUs (AMD EPYC).", "PBEsol single point, with a search for lower electronic states, in the DFT code, 2 runs (81 atoms): 132 to 152 s each on 8 vCPUs (AMD EPYC).", "RPBE stresses of the perfect crystal, for its lattice, in the DFT code (3 atoms): 19 s on 16 vCPUs (AMD EPYC).", "RPBE single point, with a search for lower electronic states, in the DFT code, 2 runs (81 atoms): 111 to 138 s each on 8 vCPUs (AMD EPYC).", "r²SCAN single point, with a search for lower electronic states, in the DFT code, 2 runs (168 atoms): 46 to 67 s each on one H200.", "r²SCAN single point, with a search for lower electronic states, in the DFT code, 4 runs (168 atoms): 466 to 892 s each on 16 vCPUs (AMD EPYC, Intel Xeon).", "PBEsol single point, with a search for lower electronic states, in the DFT code, 4 runs (168 atoms): 20 to 33 s each on one H200.", "RPBE single point, with a search for lower electronic states, in the DFT code, 3 runs (168 atoms): 20 to 32 s each on one H200.", "RPBE single point, with a search for lower electronic states, in the DFT code (168 atoms): 23 s on one H100.", "r²SCAN single point, with a search for lower electronic states, in the DFT code (168 atoms): 58 s on one H100."]}